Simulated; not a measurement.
{"formula": "Rb3Pb2Br3Cl4", "space_group": "Imm2", "property": "Bader charges", "method": {"name": "r²SCAN+rVV10, with Bader's analysis of the density", "program": "our DFT code", "known_error": "In our tests on over 100 crystals, our DFT code's and VASP's mean charges of an element differed by 0.01 e in the median, and by about 0.3 e at most, in perchlorates, where our DFT code's match a calculation with all the electrons."}, "notes": ["A Bader charge is not an oxidation state: in a salt it's usually smaller, and in an alloy it also counts how the atoms share the space.", "Our own script averages the atoms' charges, and gives any maximum of the density on a bond between two like atoms of a non-metal or metalloid to those atoms.", "The values leave out spin–orbit coupling.", "The remaining notes are on the crystal's structure and ground state.", "Without spin–orbit coupling, the gap in r²SCAN+rVV10 of a halide of Tl or Pb is typically about 10% too narrow.", "With spin–orbit coupling a gap in r²SCAN+rVV10 is usually too narrow, so it needn't be nearer the real one than the gap without."], "caution": "The crystal's structure or ground state is in some doubt; see the notes after the results.", "values": {"mean_charges_e": {"Rb": 0.88, "Pb": 1.24, "Br": -0.69, "Cl": -0.76}, "mean_basin_volumes_Å3": {"Rb": 31.2, "Pb": 24.2, "Br": 41.9, "Cl": 37.5}}, "structure": {"cell": {"a": 5.846, "b": 26.974, "c": 5.644}, "sites": [["Rb", "2a", 0, 0, 0], ["Rb", "4d", 0, 0.1825, 0.0728], ["Pb", "4d", 0, 0.3898, 0.007], ["Br", "2b", 0, 0.5, 0.0164], ["Br", "4d", 0, 0.1028, 0.5594], ["Cl", "4d", 0, 0.2898, -0.15], ["Cl", "4d", 0, 0.4057, 0.5236]], "relaxed_in": "r²SCAN+rVV10", "starting_structure": "a calculated one from the Alexandria database"}, "ground_state": {"method": "r²SCAN+rVV10", "program": "our DFT code", "energy_above_hull_meV_per_atom": 77, "magnetic_order": "none"}, "notes_on_the_results": {"notes": ["The basins leave out 6% of the cell, where the density is under 0.001 electrons per bohr³.", "The remaining notes are on the crystal's structure and ground state.", "The crystal's relaxation moved far from the starting structure."]}, "run_times": {"this_property": ["Our DFT code, r²SCAN+rVV10 single point with Bader charges (12 atoms, 100 k-points): 72 s on 4 vCPUs (Intel Xeon)."]}}